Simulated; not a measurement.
{"formula": "MgCo", "space_group": "Fd-3m", "property": "a calculation that gave no result", "of": {"calculation": "the vibrations' shifts with pressure"}, "method": {"name": "the vibrations' shifts with pressure, for the crystal as relaxed in r²SCAN", "program": "dft"}, "notes": ["The remaining notes are on the crystal's structure and ground state.", "r²SCAN puts the magnetic metals Cr, Fe and Co too low in energy beside many of their compounds, so one that has been made can seem unstable, most of all where that element is among its competing phases.", "r²SCAN can give a metal moments that are too large, or that the real one lacks, and can choose the wrong order."], "structure": {"origin_choice": 2, "cell": {"a": 11.351}, "sites": [["Mg", "48f", 0.4256, 0.125, 0.125], ["Co", "16c", 0, 0, 0], ["Co", "32e", 0.2016, 0.2016, 0.2016]], "relaxed_in": "r²SCAN", "starting_structure": "a calculated one from the Materials Project"}, "ground_state": {"method": "r²SCAN", "program": "dft", "energy_above_hull_meV_per_atom": 42, "magnetic_order": "ferromagnetic"}, "notes_on_the_results": {"notes": ["No shifts with pressure are given, since the stress doesn't follow the strain smoothly, as happens near a transition."]}, "run_times": {"this_calculation": ["r²SCAN relaxation in a fixed cell, 3 runs (24 atoms, 6×6×6 k-mesh, spin-polarised): from 34 s (3 steps) to 88 s (7 steps) on 16 vCPUs (AMD EPYC), summing to 3.0 min."]}}